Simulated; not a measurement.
{"formula": "CuCo2F9", "space_group": "C2", "property": "dielectric response", "method": {"name": "r²SCAN+U (U = 2.3 eV on Co) finite displacements for the vibrations and the Born charges, by forces and Berry phases, and HSE06 perturbation theory for the electronic permittivity, at 0 K, in its magnetic order", "program": "dft", "known_error": "In our tests of this method on magnetic insulators in which HSE06 gave a value, most of them with a U, the electronic permittivity was typically 5% from the measured one (12 crystals, whose mean errors reached 10%), and the static one typically 7% (15, many measured at room temperature, whose mean errors reached 21%)."}, "notes": ["Perturbation theory here doesn't take r²SCAN with spin, so the electronic permittivity is HSE06's, on the same structure.", "The indices and the reflectance, at normal incidence, hold well below the gap and above the vibrations, and the polarisability is by Clausius and Mossotti's relation. A single permittivity is a mean over directions, and the single index and the reflectance follow from the mean electronic permittivity. The principal indices are listed lowest first, and the birefringence is their spread.", "Tensors have x along a and y in the plane of a and b, and a Born tensor is that of the atom at its site's listed position, with a row for each direction of the field. An element's sites are numbered in the structure's order.", "The listed frequencies are harmonic, at Γ and transverse, with each degenerate set given once. Stability away from Γ wasn't calculated.", "The static permittivity is for a cell that keeps its shape, so it leaves out any part from a piezoelectric strain.", "The remaining notes are on the crystal's structure and ground state.", "r²SCAN+U can choose the wrong magnetic order, or give one to a crystal that really has none.", "With a U, an order of the d orbitals can distort a crystal far more than it really does."], "caution": "Some of these results are doubtful; see the notes after them.", "values": {"static_permittivity": 7.69, "electronic_permittivity": 3.23, "ionic_permittivity": 4.46, "refractive_index": 1.8, "principal_refractive_indices": [1.787, 1.803, 1.805], "birefringence": 0.018, "reflectance_below_the_gap": 0.081, "electronic_polarisability_Å3_per_formula_unit": 16.5, "static_permittivity_tensor": [[7.46, 0, 0.52], [0, 8.14, 0], [0.52, 0, 7.47]], "electronic_permittivity_tensor": [[3.24, 0, 0.03], [0, 3.25, 0], [0.03, 0, 3.21]], "born_charges_e": [{"site": "Cu", "mean": 3.21, "tensor": [[3.31, 0, 0.05], [0, 3.4, 0], [0.13, 0, 2.92]]}, {"site": "Co", "mean": 4.21, "tensor": [[4.04, -0.15, 0.15], [-0.18, 4.22, -0.24], [0.12, -0.06, 4.37]]}, {"site": "F1", "mean": -1.42, "tensor": [[-2.01, 0, 0.98], [0, -0.62, 0], [1.37, 0, -1.63]]}, {"site": "F2", "mean": -1.1, "tensor": [[-0.78, -0.57, -0.5], [-0.61, -1.55, -0.86], [-0.4, -0.65, -0.99]]}, {"site": "F3", "mean": -1.34, "tensor": [[-0.96, 0.76, -0.64], [0.75, -1.81, 1.03], [-0.54, 0.87, -1.25]]}, {"site": "F4", "mean": -1.17, "tensor": [[-1.96, -0.01, 1.04], [-0.08, -0.49, 0.05], [0.81, 0.01, -1.06]]}, {"site": "F5", "mean": -1.49, "tensor": [[-0.99, 0.63, -0.56], [0.63, -1.77, 0.93], [-0.74, 1.24, -1.72]]}], "infrared_active_frequencies_cm-1": [54, 63, 68, 76, 80, 81, 173, 176, 181, 219, 224, 225, 228, 236, 236, 240, 242, 244, 299, 300, 307, 311, 323, 324, 476, 484, 515, 521, 551, 551, 553, 630, 649], "permittivity_that_each_adds": [0.09, 0.02, 0.02, 0.01, 0.03, 0.11, 0.03, 0.02, 0.0, 0.02, 0.01, 0.65, 0.82, 0.43, 0.0, 0.4, 0.02, 0.05, 0.01, 0.01, 0.01, 0.0, 0.03, 0.01, 0.0, 0.01, 0.0, 0.0, 0.51, 0.54, 0.57, 0.01, 0.01], "other_optical_frequencies_cm-1": [], "highest_polar_longitudinal_frequency_cm-1": 706}, "structure": {"cell": {"a": 9.275, "b": 5.334, "c": 6.532, "beta": 90.34}, "sites": [["Cu", "2a", 0, 0, 0], ["Co", "4c", 0.1668, 0.5039, 0.3307], ["F", "2b", 0, 0.5164, 0.5], ["F", "4c", 0.0848, 0.2424, 0.1677], ["F", "4c", 0.0867, 0.743, 0.1614], ["F", "4c", 0.1623, 0.9957, 0.832], ["F", "4c", 0.2493, 0.2785, 0.508]], "relaxed_in": "r²SCAN+U (U = 2.3 eV on Co)", "starting_structure": "a calculated one, made by putting other elements into a structure from the Materials Project or the Crystallography Open Database and relaxing it with the learned potential PET-OMat"}, "ground_state": {"method": "r²SCAN+U", "program": "dft", "energy_above_hull_meV_per_atom": 25, "magnetic_order": "antiferromagnetic"}, "notes_on_the_results": {"notes": ["Of the 4.46 that the ions add to the mean permittivity, 0.82 comes from the vibration at 228 cm⁻¹ (kinetic energy 66% F and 27% Co), 0.65 from that at 225 cm⁻¹ (71% F and 21% Co) and 0.57 from that at 553 cm⁻¹ (83% F and 13% Co). The lowest vibration that adds 0.1 or more is at 81 cm⁻¹ (98% F), and adds 0.11. The polar vibrations' mean frequency, weighted by what each adds and taken over inverse squares, is 226 cm⁻¹. That leaves out those under 63 cm⁻¹, which together add only 0.09.", "The lowest optical vibration's kinetic energy is 100% F, and the highest one's 93% F.", "Where the gap without exact exchange is narrow or closed, as it is here, HSE06's electronic permittivity can be far off.", "A comparison in PBEsol, with a U of 3.32 eV on Co and 7 eV on Cu, on the crystal relaxed again, gave no result. One of its runs stopped before its end. That relaxation, and any run in PBEsol with phonons or Berry phases, count in this record's times, but not in its values.", "The remaining notes are on the crystal's structure and ground state.", "The crystal's relaxation began in space group P-3m1 with 12 atoms in the primitive cell, and didn't keep that symmetry.", "The crystal has moments on Cu, which has no U, and in our tests on such compounds the gap in r²SCAN+U was typically a third of HSE06's."]}, "run_times": {"this_property": ["r²SCAN+U finite-difference Γ-point phonons with their ground state (24 atoms, 72 k-points, spin-polarised): 3.7 h on 16 vCPUs (AMD EPYC).", "r²SCAN+U single point with Berry-phase polarisation, 37 runs (24 atoms, 147 k-points, spin-polarised): 30 s to 2.5 min each on 16 vCPUs (AMD EPYC), summing to 67 min.", "HSE06 single point (24 atoms, 30 k-points, spin-polarised): 10 min on 16 vCPUs (AMD EPYC).", "HSE06 DFPT permittivity and Born charges with their ground state (24 atoms, 30 k-points, further k-points of its own for the field's response, spin-polarised): 9.0 min on 32 vCPUs (AMD EPYC).", "PBEsol+U single point, 4 runs (24 atoms, spin-polarised): from 14 s (16 k-points, light settings) to 26 s (30 k-points) on 4 vCPUs (AMD EPYC), summing to 82 s.", "PBEsol+U single point, 2 runs (24 atoms, spin-polarised): 26 s (128 k-points) and 29 s (120 k-points) on 16 vCPUs (AMD EPYC).", "PBEsol+U search for the lowest filling of the orbitals, 2 runs (24 atoms, 9 k-points, spin-polarised, light settings): 16 to 92 s each on 4 vCPUs (AMD EPYC).", "PBEsol+U relaxation, 2 runs (24 atoms, spin-polarised): 20 s (30 k-points, 7 steps) and 24 s (72 k-points, 2 steps) on 16 vCPUs (AMD EPYC).", "PBEsol+U single point with band energies, 2 runs (24 atoms, 120 k-points, spin-polarised): 38 s (bands at 49 k-points) and 55 s (bands at 106 k-points) on 16 vCPUs (AMD EPYC).", "PBEsol+U DFPT Γ-point phonons, permittivity and Born charges with their ground state, unfinished (24 atoms, 72 k-points, spin-polarised): 85 min on 16 vCPUs (AMD EPYC).", "Together these used 108 vCPU-hours."]}}